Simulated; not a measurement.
{"formula": "Y3Rh2IrIn3", "space_group": "P-62m", "property": "Mössbauer parameters", "of": {"nucleus": "193Ir"}, "method": {"name": "r²SCAN", "program": "dft", "known_error": "These runs use's own PAW data, which differ from the ground state's."}, "notes": ["Spin–orbit coupling is left out, which can move the gradients at and beside Ir and In. In our tests it moved some heavy elements' by next to nothing, and Bi's in Bi₂Se₃ by over half."], "values": {"sites": {"Ir": {"isomer_shift_mm_per_s": 0.55, "quadrupole_splitting_mm_per_s": 2.43, "Vzz_1e21_V_per_m2": 15.7, "asymmetry": 0, "Vzz_axis": "along c"}}}, "structure": {"cell": {"a": 7.463, "c": 3.964}, "sites": [["Y", "3f", 0.4041, 0, 0], ["Rh", "2d", "1/3", "2/3", 0.5], ["Ir", "1a", 0, 0, 0], ["In", "3g", 0.7427, 0, 0.5]], "relaxed_in": "r²SCAN", "starting_structure": "a calculated one from the Open Quantum Materials Database"}, "ground_state": {"method": "r²SCAN", "program": "dft", "energy_above_hull_meV_per_atom": 21, "magnetic_order": "none"}, "notes_on_the_results": {"notes": ["The parameters are for atoms at rest. Velocities are for the γ ray of 73 keV. The splitting has the sign of eQVzz, for the ground level's tabulated quadrupole moment Q of +751 mb (Stone, IAEA, INDC(NDS)-0833, 2021).", "By Löwdin's projections in the DFT code, Ir's d orbitals hold 8.22 electrons, and dxy + dx²−y² − (dxz + dyz)/2 − dz² is +0.07, with z along the axis of Vzz. These counts move charge from anions to cations, so they compare only between sites with like neighbours, and to about 0.03 electron. A positive imbalance makes Vzz more positive, but uneven p orbitals, which aren't counted, often outweigh it.", "The isomer shift is against Ir metal, from the density at the nucleus by a straight line that is fitted to the measured shifts of 7 sites. So few sites make the known error itself unsure, and five of them are complex ions, which we calculated in salts of our own choice."]}, "run_times": {"this_property": ["r²SCAN single point with electric field gradients (9 atoms, 2,541 k-points): 3.4 min on 4 vCPUs (Intel Xeon).", "r²SCAN single point with electric field gradients on a coarser k-mesh as a check (9 atoms, 1,296 k-points): 73 s on 4 vCPUs (Intel Xeon).", "r²SCAN single point (9 atoms, 588 k-points): 40 s on 4 vCPUs (AMD EPYC).", "Together these used 21 vCPU-minutes."]}}